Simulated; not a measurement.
{"formula": "Sr3MgH8", "space_group": "P6_3mc", "property": "orbital make-up of the electronic states", "method": {"name": "r²SCAN, with Löwdin's projections of the states", "program": "our DFT code", "known_error": "In our tests on 61 crystals, our DFT code and VASP agreed within 0.05 eV on a centre and 1 point on a share nine times in ten, but another choice of orbitals often changes a share by 10 to 60% of itself, and typically moves a centre by 0.1 eV, or by 0.3 for an early metal's d and 0.7 for a metal's p."}, "notes": ["Our DFT code projects the states on free atoms' orbitals, made orthogonal by Löwdin's method, and our own script averages over energy, so counts and shares are approximate.", "A shell's centre is the mean energy of the middle 80% of its filled states, over all its element's atoms, and its marks are the means around their 10% and 90% points. Its count includes its share of the bonds, so a formally empty shell has one too.", "Energies are from the valence-band top, and states are counted down to −12 eV. A shell may have gaps between its marks, so its centre is a mean and needn't be a level. Weight in a distant band can pull a mark far out, and the centre too.", "The shares of the highest filled and the lowest empty state are means over any states that are degenerate with them. Those within 0.3 eV can differ, since a flatter band nearby can outweigh that state.", "The rest of the states lies in shells that aren't named, such as most elements' outer s, or in no orbital, as between the atoms. Most metals' empty p shells aren't projected on, so their neighbours' counts and shares take in part of that weight.", "The empty d shell of Sr is projected on for the shares, and not for the counts.", "The d shell of Sr is wide enough to take in part of the neighbours' states, so its weight in the filled states can be too high.", "The remaining notes are on the crystal's structure and ground state.", "The gap in r²SCAN is typically 20 to 30% too narrow, by our tests."], "values": {"filled_shells": {"H 1s": {"electrons_per_atom": 1.6, "centre_eV": -1.65, "lower_mark_eV": -3.4, "upper_mark_eV": -0.4}}, "shares_within_0.3_eV_of_the_valence_band_top_percent": {"H 1s": 76, "Sr 4d": 21, "the rest": 3}, "shares_within_0.3_eV_of_the_conduction_band_bottom_percent": {"Sr 4d": 77, "H 1s": 3, "the rest": 20}, "shares_of_the_highest_filled_state_percent": {"H 1s": 74, "Sr 4d": 23, "the rest": 3}, "shares_of_the_lowest_empty_state_percent": {"Sr 4d": 75, "H 1s": 2, "the rest": 22}}, "structure": {"cell": {"a": 7.749, "c": 5.892}, "sites": [["Sr", "6c", 0.1716, 0.8284, 0], ["Mg", "2b", "1/3", "2/3", 0.4972], ["H", "2a", 0, 0, 0.2841], ["H", "2b", "1/3", "2/3", 0.8429], ["H", "6c", 0.1821, 0.8179, 0.5849], ["H", "6c", 0.4537, 0.5463, 0.2771]], "relaxed_in": "r²SCAN", "starting_structure": "a calculated one from the Alexandria database"}, "ground_state": {"method": "r²SCAN", "program": "our DFT code", "energy_above_hull_meV_per_atom": 28, "magnetic_order": "none"}, "run_times": {"this_property": ["Our DFT code, r²SCAN single point with density of states, 2 runs (24 atoms, 80 k-points, 810-point k-mesh for the density of states): 34 to 36 s each on 16 vCPUs (Intel Xeon).", "Of these, the runs added for the analysis of the shells (methods run: r²SCAN) used 9.6 vCPU-minutes.", "Of these, the runs added for the analysis of the band edges (methods run: r²SCAN) used 9.1 vCPU-minutes.", "A calculation may also rest on runs that weren't added for it."]}}